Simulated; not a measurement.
{"material": "amorphous Ta₅₇Bi₂₂Hf₂₁ oxide", "family": "optical oxide films and glasses", "design": {"base": "Ta", "second": "Bi", "second_percent": 22, "third": "Hf", "third_percent": 21, "fourth": null, "fourth_percent": 0}, "nominal_atomic_percent": {"Bi": 6.93, "Hf": 6.61, "O": 68.5, "Ta": 17.95}, "method": "One cell of this glass, which learned potentials quenched from the melt and DFT then relaxed. One cell's values scatter about the glass's. Springs kept the hot anions from pairing. So fast a quench leaves more disorder than a real glass has, and the composition may really crystallise or unmix. VASP then calculated the cells in r²SCAN+rVV10 at one k-point, without spin. A cell counts as relaxed if no force is over 0.15 eV/Å. A learned potential proposes how the ions follow a strain or a field, and directions in which it slides are pinned. That can leave one cell's modulus a fifth too high. The moduli are Voigt's averages, an upper bound. Neighbours are counted within 1.32 times the cation's usual distance to its three nearest anions, and their means are over the cations. The mean bond length averages each kind of bond's median. The formation energy is from the elements' crystals and molecules, whose runs had their own cutoff and k-meshes, with no correction. The electrons' responses are plain r²SCAN's. The spectrum is of independent electrons on a finer mesh, with the empty bands raised by HSE06's shift. Tauc's line is fitted where α is 30,000 to 200,000 per cm, and no gap is given where it ends well below the cells' lowest transitions. The index is at 633 nm, from ε∞ in a finite field, with that spectrum's dispersion.", "check_against_measurements": {"summary": "Against measurements on dense films and bulk glasses of oxides and oxynitrides, this method's mean error, and its root-mean-square error in a change, were: density 1% low and 5% (45 cases); Young's modulus 18% low and 21% (29 cases); index 1% high and 3% (34 cases); dielectric constant κ 3% low and 37% (76 cases); Tauc gap 13% low and 23% (31 cases, and 1 with no value). Over amorphous materials of all sorts, they were 1% high and 2% for 50 bond lengths, and 1% high and 13% for 53 coordination numbers. No formation energy or thermal conductivity was compared.", "properties": {"density": {"bar": "met", "least_change_taken_as_resolved": "12%"}, "Young's modulus": {"bar": "missed, with an error in a change of 21% (23% among films), against a bar of 11% and 64% for predicting no change", "least_change_taken_as_resolved": "26%"}, "refractive index": {"bar": "missed, with an error in a change of 4.1% among films, against a bar of 3.5% and 19% for predicting no change", "least_change_taken_as_resolved": "7%"}, "dielectric constant κ": {"bar": "missed, with an error in a change of 37% (45% among films), against a bar of 15% and 90% for predicting no change", "least_change_taken_as_resolved": "57%"}, "Tauc gap": {"bar": "missed, with an error in a change of 23%, against a bar of 9% and 39% for predicting no change", "least_change_taken_as_resolved": "26%"}, "mean bond length": {"bar": "missed, with an error in a change of 2.7% among films, against a bar of 2% and 22% for predicting no change", "least_change_taken_as_resolved": "4%"}, "mean coordination number": {"bar": "missed, with an error in a change of 13% (15% among films), against a bar of 10% and 69% for predicting no change", "least_change_taken_as_resolved": "17%"}}}, "atoms_in_the_cell": {"Bi": 7, "Hf": 7, "O": 67, "Ta": 17}, "density_g_per_cm3": 8.275, "youngs_modulus_gpa": 91.848, "mean_coordination": 5.871, "mean_bond_length_angstrom": 2.084, "formation_energy_ev_per_atom": -2.902, "bulk_modulus_gpa": 60.659, "shear_modulus_gpa": 36.809, "failures": [], "structure_from_the_learned_potential": {"cubic_cell_side_angstrom": 11.176, "positions_angstrom": {"Bi": [[9.428, 6.955, 6.479], [3.012, 8.999, 1.648], [2.597, 2.625, 0.541], [6.675, 9.097, 5.067], [7.247, 4.544, 3.709], [3.782, 2.248, 8.195], [7.766, 4.77, 9.828]], "Hf": [[10.34, 10.238, 5.222], [3.503, 3.44, 4.945], [7.769, 1.157, 4.617], [9.221, 7.298, 3.172], [10.024, 4.348, 1.028], [10.708, 2.625, 4.009], [5.623, 10.986, 10.989]], "O": [[5.076, 3.752, 6.213], [8.26, 10.381, 5.433], [8.633, 2.717, 9.069], [7.771, 7.119, 9.853], [2.343, 3.029, 9.602], [6.149, 2.336, 3.967], [8.118, 6.504, 4.761], [10.45, 0.277, 7.096], [3.628, 2.578, 3.071], [11.081, 4.265, 2.755], [8.312, 3.374, 0.382], [1.393, 10.478, 9.066], [10.173, 10.309, 2.996], [4.58, 7.425, 3.202], [9.983, 8.249, 4.865], [6.98, 9.711, 0.583], [2.006, 5.732, 9.602], [10.196, 2.066, 1.135], [9.838, 0.949, 4.65], [0.245, 5.557, 7.86], [3.567, 1.401, 5.386], [6.026, 4.959, 1.909], [0.237, 3.082, 8.142], [9.486, 8.342, 1.345], [4.508, 7.307, 0.696], [8.772, 5.506, 2.286], [0.85, 9.651, 1.322], [10.016, 4.622, 10.012], [0.796, 3.813, 0.238], [7.384, 5.102, 7.583], [7.196, 1.014, 10.672], [0.132, 7.136, 2.871], [3.467, 10.803, 3.521], [2.532, 3.99, 6.82], [8.131, 1.813, 6.583], [7.433, 8.239, 7.223], [1.437, 0.86, 0.474], [7.716, 8.712, 3.144], [4.33, 5.121, 4.042], [4.902, 6.133, 9.061], [8.719, 2.952, 3.728], [7.749, 0.341, 2.699], [2.431, 5.576, 2.466], [10.576, 9.059, 7.2], [1.425, 3.744, 4.622], [3.758, 5.001, 0.305], [1.987, 7.568, 0.354], [8.728, 9.882, 9.134], [3.537, 10.609, 7.336], [5.09, 0.731, 1.542], [5.293, 3.582, 8.858], [3.225, 8.245, 9.174], [4.188, 0.71, 9.688], [5.686, 9.631, 9.33], [3.715, 10.014, 11.144], [10.796, 6.179, 0.505], [9.55, 11.004, 0.507], [5.891, 11.107, 4.628], [2.143, 6.406, 5.072], [3.702, 8.823, 5.35], [10.469, 3.014, 6.029], [10.887, 5.543, 5.259], [1.248, 10.471, 5.341], [10.894, 8.622, 9.963], [10.137, 0.897, 9.385], [0.721, 1.319, 3.059], [4.995, 6.484, 6.363]], "Ta": [[0.053, 7.959, 0.486], [10.628, 10.12, 8.712], [3.048, 10.669, 5.419], [0.977, 5.654, 3.601], [5.552, 4.987, 7.551], [8.378, 10.026, 1.822], [0.71, 4.366, 9.55], [0.053, 0.306, 1.633], [7.31, 8.678, 9.015], [8.915, 1.641, 10.797], [3.914, 6.968, 4.934], [9.669, 1.962, 7.587], [4.796, 1.096, 3.331], [0.676, 4.329, 6.53], [3.217, 10.1, 9.155], [4.393, 5.776, 1.967], [3.536, 6.605, 10.272]]}}, "structure_relaxed_by_dft": {"cubic_cell_side_angstrom": 11.124, "positions_angstrom": {"Bi": [[9.36, 6.943, 6.509], [3.029, 8.959, 1.695], [2.66, 2.55, 0.49], [6.637, 8.972, 5.074], [7.212, 4.524, 3.726], [3.843, 2.283, 8.106], [7.692, 4.751, 9.811]], "Hf": [[10.281, 10.176, 5.242], [3.466, 3.439, 4.905], [7.715, 1.124, 4.6], [9.186, 7.285, 3.177], [9.989, 4.305, 1.026], [10.653, 2.581, 3.976], [5.587, 10.937, 10.926]], "O": [[5.012, 3.794, 6.217], [8.208, 10.306, 5.422], [8.531, 2.696, 9.03], [7.741, 7.084, 9.865], [2.337, 3.001, 9.501], [6.105, 2.35, 3.982], [8.003, 6.6, 4.776], [10.369, 0.28, 7.068], [3.598, 2.584, 3.026], [11.06, 4.216, 2.73], [8.254, 3.363, 0.424], [1.396, 10.456, 8.982], [10.062, 10.256, 2.951], [4.605, 7.401, 3.183], [9.992, 8.2, 4.84], [6.977, 9.614, 0.455], [2.042, 5.686, 9.533], [10.151, 2.059, 1.166], [9.783, 0.919, 4.624], [0.236, 5.545, 7.829], [3.557, 1.42, 5.337], [6.06, 4.898, 1.887], [0.19, 3.071, 8.097], [9.432, 8.275, 1.335], [4.54, 7.281, 0.681], [8.775, 5.475, 2.331], [0.867, 9.572, 1.396], [9.96, 4.527, 9.989], [0.842, 3.766, 0.248], [7.421, 5.13, 7.535], [7.137, 1.03, 10.633], [0.164, 7.11, 2.809], [3.425, 10.758, 3.464], [2.49, 3.89, 6.804], [8.044, 1.81, 6.539], [7.403, 8.21, 7.255], [1.435, 0.807, 0.433], [7.646, 8.672, 3.109], [4.387, 5.088, 4.012], [4.933, 6.19, 9.006], [8.665, 2.906, 3.684], [7.629, 0.327, 2.66], [2.47, 5.553, 2.487], [10.495, 9.008, 7.181], [1.396, 3.69, 4.595], [3.769, 4.967, 0.3], [2.017, 7.512, 0.355], [8.669, 9.849, 9.112], [3.563, 10.592, 7.277], [5.039, 0.732, 1.513], [5.329, 3.647, 8.841], [3.184, 8.216, 9.108], [4.151, 0.747, 9.669], [5.585, 9.626, 9.239], [3.691, 9.96, 11.101], [10.785, 6.114, 0.454], [9.5, 10.96, 0.485], [5.818, 11.04, 4.633], [2.149, 6.236, 5.109], [3.582, 8.758, 5.267], [10.362, 3.023, 5.985], [10.798, 5.518, 5.191], [1.228, 10.476, 5.339], [10.863, 8.627, 9.964], [10.09, 0.912, 9.343], [0.749, 1.275, 3.05], [5.03, 6.532, 6.307]], "Ta": [[0.076, 7.898, 0.522], [10.572, 10.097, 8.699], [3.034, 10.624, 5.385], [0.969, 5.609, 3.576], [5.579, 5.049, 7.515], [8.323, 9.977, 1.793], [0.725, 4.332, 9.519], [0.065, 0.288, 1.622], [7.241, 8.652, 9.06], [8.858, 1.648, 10.757], [3.894, 6.903, 4.889], [9.593, 1.966, 7.553], [4.771, 1.098, 3.311], [0.648, 4.314, 6.491], [3.225, 10.076, 9.105], [4.425, 5.736, 1.944], [3.52, 6.616, 10.226]]}}, "run_times": ["melt and quench on the learned potential PET-MAD-S 1.6 (with VASP's single points, to correct its pressure), 6 runs (98 to 102 atoms): 5,187 to 6,196 s each on 4 vCPUs (AMD EPYC, Intel Xeon).", "r²SCAN+rVV10 relaxation in VASP, 6 runs (98 to 102 atoms): 388 to 2,927 s each on 16 vCPUs (AMD EPYC, Intel Xeon).", "r²SCAN response to a field in VASP, 4 runs (98 to 102 atoms): 1,779 to 2,585 s each on 16 vCPUs (AMD EPYC).", "r²SCAN response to a field in VASP (again, by damped steps, as the Born charges had missed their sum rule), 4 runs (98 to 102 atoms): 2,882 to 4,777 s each on 16 vCPUs (AMD EPYC).", "r²SCAN+rVV10 force constants in VASP, 4 runs (98 to 102 atoms): 646 to 2,069 s each on 16 vCPUs (AMD EPYC, Intel Xeon).", "r²SCAN+rVV10 elastic constants in VASP, 6 runs (98 to 102 atoms): 1,179 to 1,791 s each on 16 vCPUs (AMD EPYC).", "HSE06 levels in VASP, 4 runs (98 to 102 atoms): 235 to 351 s each on 16 vCPUs (AMD EPYC, Intel Xeon).", "r²SCAN optical spectrum in VASP, 4 runs (98 to 102 atoms): 529 to 1,236 s each on 16 vCPUs (AMD EPYC, Intel Xeon)."]}